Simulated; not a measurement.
{"formula": "Mn4Fe3Al", "space_group": "Immm", "property": "phonon-limited electrical resistivity", "method": {"name": "An attempt at harmonic phonons and their coupling to each spin's electrons by linear response in PBEsol, without spin–orbit coupling, and then at the Boltzmann equation with the spins held as they came out, whose result our own script scales to the converged plasma energies", "program": "dft"}, "notes": ["Magnons and disorder of the spins are left out. They add to the resistivity and mix the two spins' currents, the more so the nearer the ordering temperature is, which isn't calculated here.", "These numbers are for spins that are held in order, which can itself make directions differ. If the real crystal orders only below 300 K, or not at all, then at 300 K its current isn't polarised, and any disordered moments may scatter more than the phonons do.", "It's in PBEsol since we don't run r²SCAN's linear response on magnets.", "The remaining notes are on the crystal's structure and ground state.", "r²SCAN puts the magnetic metals Cr, Fe and Co too low in energy beside many of their compounds, so one that has been made can seem unstable, most of all where that element is among its competing phases.", "r²SCAN can give a metal moments that are too large, or that the real one lacks, and can choose the wrong order.", "r²SCAN's large moments on Mn made several metals' volumes over 5% too large in our tests."], "caution": "Some of these results are doubtful; see the notes after them.", "structure": {"cell": {"a": 3.295, "b": 3.97, "c": 15.578}, "sites": [["Mn", "4i", 0, 0, 0.25], ["Mn", "4j", 0.5, 0, 0.3752], ["Fe", "2a", 0, 0, 0], ["Fe", "4j", 0.5, 0, 0.1173], ["Al", "2c", 0.5, 0.5, 0]], "relaxed_in": "r²SCAN", "starting_structure": "a calculated one from the Alexandria database"}, "values": {"resistivity_300K_microohm_cm": null}, "ground_state": {"method": "r²SCAN", "program": "dft", "energy_above_hull_meV_per_atom": 42, "magnetic_order": "antiferromagnetic"}, "notes_on_the_results": {"notes": ["No value is given. PBEsol loses or turns 46% of its moments, so the response would be of another state than the ground state's. Either state may be the real one.", "The run's numbers follow all the same. They may be far off.", "The DFT code relaxed the crystal again in PBEsol, starting from the ground state's magnetic order, where its volume is 13.1% smaller, its cell's proportions change by 3% and its atoms move by up to 0.10 Å. The moments within its atoms' spheres are 45% below the ground state's. Linear response gave its harmonic phonons and their coupling to each spin's electrons, on a mesh that stands for a supercell 11 Å wide.", "With the spins held as they came out, the Boltzmann equation gives a perfect crystal 85.7 μΩ cm from phonons at 300 K, as the inverse of its mean conductivity. It is 75.6 along a, 56.9 along b and 239 along c. The mean free path, weighted by the current, is 2.14 nm. That is so short that a real crystal's resistivity would begin to saturate.", "Carriers, in PBEsol: those of each spin have a plasma energy of 1.92 eV and 0.37 states per eV per atom, with λ = 0.53 and λ_tr = 0.58. λ_tr counts each collision by how much it turns the current.", "The two spins conduct alike along every direction, so the current isn't polarised.", "By Drude's formula, the resistivity is scaled from the plasma energies on the Fermi surface's mesh to the converged ones. On half as many points along each axis of that mesh, it differs by up to 4%. For any spin that carries much of the current, the full mesh's density of states is within 3% of the converged one. The phonons' own mesh wasn't refined. At q = (0, 0, 0.5), q = (0, 0.5, 0), q = (0, 0.5, 0.5), q = (0.5, 0, 0.5), q = (0.5, 0.5, 0) and q = (0.5, 0.5, 0.5) in the reciprocal axes of the cell that is given, where a distortion would double the magnetic cell, the phonons are merely interpolated, so an instability there could be missed.", "The remaining notes are on the crystal's structure and ground state.", "The crystal's relaxation moved far from the starting structure."], "on_the_method": {"known_error": "It leaves out magnons and disorder of the spins, and in our tests it gave 0.24 to 0.79 times the measured resistivities of seven magnets that are ordered at 300 K, and Fe's current a polarisation of 21%, against 77% measured in a film (arXiv:2412.20531). Those runs had passed the checks that this one failed."}}, "run_times": {"this_property": ["PBEsol single point (16 atoms, 40 k-points, spin-polarised): 11 s on 4 vCPUs (Intel Xeon).", "PBEsol single point (16 atoms, 528 k-points, spin-polarised): 11 s on 16 vCPUs (AMD EPYC).", "PBEsol relaxation (16 atoms, 196 k-points, spin-polarised, 9 steps): 13 s on 16 vCPUs (AMD EPYC).", "PBEsol DFPT electron–phonon coupling with its ground state and Boltzmann resistivity (16 atoms, 324 k-points, 12-point q-mesh, 6,144-point fine k- and q-mesh, spin-polarised): 11 h on 60 vCPUs (Intel Xeon).", "Together these used 663 vCPU-hours."]}}